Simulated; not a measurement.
{"formula": "CaCu3Co4O12", "space_group": "Im-3", "property": "Bader charges", "method": {"name": "r²SCAN+U (U = 2.3 eV on Co), with Bader's analysis of the density", "program": "our DFT code", "known_error": "In our tests on over 100 crystals, our DFT code's and VASP's mean charges of an element differed by 0.01 e in the median, and by about 0.3 e at most, in perchlorates, where our DFT code's match a calculation with all the electrons."}, "notes": ["A Bader charge is not an oxidation state: in a salt it's usually smaller, and in an alloy it also counts how the atoms share the space.", "Our own script averages the atoms' charges, and gives any maximum of the density on a bond between two like atoms of a non-metal or metalloid to those atoms.", "Electrons between the atoms, as in an electride, count as an atom's unless the density has a maximum there.", "The remaining notes are on the crystal's structure and ground state.", "r²SCAN binds monovalent Cu in oxides too weakly against divalent Cu and the metal, by about 0.1 eV for each Cu atom in our test against measurement. So it makes Cu₂O unstable against CuO and Cu, though the real one is stable.", "r²SCAN+U can choose the wrong magnetic order, or give one to a crystal that really has none."], "caution": "The crystal's structure or ground state is in some doubt; see the notes after the results.", "values": {"mean_charges_e": {"Ca": 1.61, "Cu": 1.36, "Co": 1.58, "O": -1.0}, "mean_basin_volumes_Å3": {"Ca": 10.2, "Cu": 8.2, "Co": 6.9, "O": 9.6}}, "structure": {"cell": {"a": 7.089}, "sites": [["Ca", "2a", 0, 0, 0], ["Cu", "6b", 0, 0.5, 0.5], ["Co", "8c", 0.25, 0.25, 0.25], ["O", "24g", 0, 0.1751, 0.3095]], "relaxed_in": "r²SCAN+U (U = 2.3 eV on Co)", "starting_structure": "a calculated one from the Materials Project"}, "ground_state": {"method": "r²SCAN+U", "program": "our DFT code", "energy_above_hull_meV_per_atom": 47, "magnetic_order": "ferromagnetic"}, "notes_on_the_results": {"notes": ["The remaining notes are on the crystal's structure and ground state.", "In its magnetic order, a distortion strains the crystal by up to 0.2%, which is averaged out in the structure that is given.", "The ground state's Fermi level lies about 0.2 eV below a gap of about 0.5 eV, with 1 hole between them for every 20 atoms.", "The crystal comes out as a metal with its U, which suits insulators: a U favours moments, and an order of charges or orbitals that would open a gap can be missed."]}, "run_times": {"this_property": ["Our DFT code, r²SCAN+U single point with Bader charges (20 atoms, 500 k-points, spin-polarised): 93 s on 16 vCPUs (AMD EPYC)."]}}